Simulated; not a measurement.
{"formula": "SrCa2S3", "space_group": "P-3m1", "property": "electric field gradients and quadrupole couplings", "method": {"name": "r²SCAN", "program": "dft", "known_error": "In our tests on 74 crystals, 83 quadrupole couplings of various elements lay typically 10% from the measured ones, and within 25% four times in five, though small ones can be far off."}, "notes": ["The gradients are for atoms at rest. Vzz is the tensor's principal value of largest size. A coupling is the size of eQVzz/h, for the isotope's tabulated quadrupole moment Q (Stone, IAEA, INDC(NDS)-0833, 2021). A site's number counts its element's sites in the structure's order.", "The remaining notes are on the crystal's structure and ground state.", "The gap in r²SCAN is typically 20 to 30% too narrow, by our tests."], "structure": {"cell": {"a": 4.109, "c": 10.075}, "sites": [["Sr", "1a", 0, 0, 0], ["Ca", "2d", "1/3", "2/3", 0.339], ["S", "1b", 0, 0, 0.5], ["S", "2d", "1/3", "2/3", 0.8215]], "relaxed_in": "r²SCAN", "starting_structure": "a calculated one from the Open Quantum Materials Database"}, "values": {"sites": {"Sr": {"Vzz_1e21_V_per_m2": -1.49, "asymmetry": 0.0, "isotope": "87Sr", "quadrupole_coupling_size_MHz": 11.0, "highest_NQR_line_MHz": 1.83}, "Ca": {"Vzz_1e21_V_per_m2": 0.26, "asymmetry": 0.0, "isotope": "43Ca", "quadrupole_coupling_size_MHz": 0.255, "highest_NQR_line_MHz": 0.055}, "S1": {"Vzz_1e21_V_per_m2": -0.62, "asymmetry": 0.0, "Vzz_axis": "along c", "isotope": "33S", "quadrupole_coupling_size_MHz": 1.04, "highest_NQR_line_MHz": 0.519}, "S2": {"Vzz_1e21_V_per_m2": 0.22, "asymmetry": 0.0, "Vzz_axis": "along c", "isotope": "33S", "quadrupole_coupling_size_MHz": 0.364, "highest_NQR_line_MHz": 0.182}}}, "ground_state": {"method": "r²SCAN", "program": "dft", "energy_above_hull_meV_per_atom": 12, "magnetic_order": "none"}, "notes_on_the_results": {"notes": ["By Löwdin's projections, S1's p orbital along the axis of Vzz holds 1.67 electrons, and the two across it 1.66 each on average; S2's p orbital along the axis of Vzz holds 1.64 electrons, and the two across it 1.64 each on average. These counts move charge from anions to cations, so they compare only between sites with like neighbours, and to about 0.03 electron. In our tests an imbalance of under 0.2 electron followed the gradient poorly."]}, "run_times": {"this_property": ["r²SCAN single point with electric field gradients (6 atoms, 243 k-points): 5 s on 4 vCPUs (AMD EPYC).", "r²SCAN single point (6 atoms, 243 k-points): 5 s on 4 vCPUs (AMD EPYC).", "Together these used 40 vCPU-seconds."]}}